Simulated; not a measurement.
{"formula": "Pr5Mg41", "space_group": "I4/m", "property": "electric field gradients and quadrupole couplings", "method": {"name": "r²SCAN", "program": "our DFT code", "known_error": "In our tests on 74 crystals, 83 quadrupole couplings of various elements lay typically 10% from the measured ones, and within 25% four times in five, though small ones can be far off."}, "notes": ["The gradients are for atoms at rest. Vzz is the tensor's principal value of largest size. A coupling is the size of eQVzz/h, for the isotope's tabulated quadrupole moment Q (Stone, IAEA, INDC(NDS)-0833, 2021). A site's number counts its element's sites in the structure's order.", "In our tests on five metals of lanthanides with 4f in the core, each relaxed in both codes, our DFT code's and VASP's gradients at atoms other than the lanthanide and Pt differed by up to a quarter, and small ones and their asymmetries by more.", "Any hyperfine field from the 4f moments of Pr is left out.", "The remaining notes are on the crystal's structure and ground state.", "Pr is calculated as trivalent, with its 4f electrons held in the core, so their moment and levels are left out. Its PAW file is pslibrary's, regenerated with an added f projector that was set by agreement with VASP."], "caution": "Some of these results are doubtful; see the notes after them.", "values": {"sites": {"Pr1": {"Vzz_1e21_V_per_m2": null}, "Pr2": {"Vzz_1e21_V_per_m2": null}, "Mg1": {"Vzz_1e21_V_per_m2": 0.55, "asymmetry": 0.0, "Vzz_axis": "along c", "isotope": "25Mg", "quadrupole_coupling_size_MHz": 2.66, "highest_NQR_line_MHz": 0.799}, "Mg2": {"Vzz_1e21_V_per_m2": 0.92, "asymmetry": 0.85, "Vzz_axis": "at 69° to its shortest bond (to Mg)", "isotope": "25Mg", "quadrupole_coupling_size_MHz": 4.42, "highest_NQR_line_MHz": 1.2}, "Mg3": {"Vzz_1e21_V_per_m2": -0.42, "asymmetry": 0.1, "Vzz_axis": "at right angles to c", "isotope": "25Mg", "quadrupole_coupling_size_MHz": 2.0, "highest_NQR_line_MHz": 0.599}, "Mg4": {"Vzz_1e21_V_per_m2": -0.63, "asymmetry": 0.11, "Vzz_axis": "at right angles to c", "isotope": "25Mg", "quadrupole_coupling_size_MHz": 3.03, "highest_NQR_line_MHz": 0.906}, "Mg5": {"Vzz_1e21_V_per_m2": 0.26, "asymmetry": 0.43, "Vzz_axis": "at right angles to c", "isotope": "25Mg", "quadrupole_coupling_size_MHz": 1.24, "highest_NQR_line_MHz": 0.359}, "Mg6": {"Vzz_1e21_V_per_m2": 0.66, "asymmetry": 0.55, "Vzz_axis": "at 61° to its shortest bond (to Mg)", "isotope": "25Mg", "quadrupole_coupling_size_MHz": 3.19, "highest_NQR_line_MHz": 0.909}, "Mg7": {"Vzz_1e21_V_per_m2": -0.64, "asymmetry": 0.15, "Vzz_axis": "at right angles to c", "isotope": "25Mg", "quadrupole_coupling_size_MHz": 3.08, "highest_NQR_line_MHz": 0.92}, "Mg8": {"Vzz_1e21_V_per_m2": 0.91, "asymmetry": 0.28, "Vzz_axis": "at 80° to its shortest bond (to Mg)", "isotope": "25Mg", "quadrupole_coupling_size_MHz": 4.39, "highest_NQR_line_MHz": 1.3}}}, "structure": {"cell": {"a": 14.704, "c": 10.375}, "sites": [["Pr", "2a", 0, 0, 0], ["Pr", "8h", 0.2365, 0.4291, 0], ["Mg", "2b", 0, 0, 0.5], ["Mg", "8f", 0.25, 0.25, 0.25], ["Mg", "8h", 0.0111, 0.5969, 0], ["Mg", "8h", 0.1218, 0.2209, 0], ["Mg", "8h", 0.2161, 0.6601, 0], ["Mg", "16i", 0.0613, 0.7724, 0.1464], ["Mg", "16i", 0.0764, 0.1358, 0.3082], ["Mg", "16i", 0.0765, 0.3672, 0.2573]], "relaxed_in": "r²SCAN", "starting_structure": "a calculated one from the Materials Project"}, "ground_state": {"method": "r²SCAN", "program": "our DFT code", "energy_above_hull_meV_per_atom": 0, "magnetic_order_without_4f_moments": "none"}, "notes_on_the_results": {"notes": ["In 10²¹ V/m², Vzz comes out as +7.15 (asymmetry 0.00) at Pr1 and +2.59 (asymmetry 0.91) at Pr2. That isn't given as a value, since the 4f electrons are frozen as a round shell, which leaves out their own gradient.", "At Mg3, a coarser mesh of k-points changes the gradient by 6%.", "At Mg4, a coarser mesh of k-points changes the gradient by 5%.", "At Mg5, a coarser mesh of k-points changes the gradient by 11%.", "Where the asymmetry is near 1, Vzz's sign and axis say little."]}, "run_times": {"this_property": ["Our DFT code, r²SCAN single point with electric field gradients, 2 runs (46 atoms): 29 s (45 k-points) and 46 s (96 k-points) on 16 vCPUs (Intel Xeon)."]}}